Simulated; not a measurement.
{"formula": "Rb2ZnSnTe4", "space_group": "I-42m", "property": "orbital make-up of the electronic states", "method": {"name": "r²SCAN+rVV10, with Löwdin's projections of the states", "program": "our DFT code", "known_error": "In our tests on 61 crystals, our DFT code and VASP agreed within 0.05 eV on a centre and 1 point on a share nine times in ten, but another choice of orbitals often changes a share by 10 to 60% of itself, and typically moves a centre by 0.1 eV, or by 0.3 for an early metal's d and 0.7 for a metal's p."}, "notes": ["Our DFT code projects the states on free atoms' orbitals, made orthogonal by Löwdin's method, and our own script averages over energy, so counts and shares are approximate.", "A shell's centre is the mean energy of the middle 80% of its filled states, over all its element's atoms, and its marks are the means around their 10% and 90% points. Its count includes its share of the bonds, so a formally empty shell has one too.", "In our tests against measurement (in arXiv:1505.05245 and arXiv:2007.11150), r²SCAN put the d states of Zn and Cd 1.6 to 3.2 eV too high.", "Energies are from the valence-band top, and states are counted down to −17 eV. A shell may have gaps between its marks, so its centre is a mean and needn't be a level. Weight in a distant band can pull a mark far out, and the centre too.", "The shares of the highest filled and the lowest empty state are means over any states that are degenerate with them. Those within 0.3 eV can differ, since a flatter band nearby can outweigh that state.", "The rest of the states lies in shells that aren't named, such as most elements' outer s, or in no orbital, as between the atoms. Most metals' empty p shells aren't projected on, so their neighbours' counts and shares take in part of that weight.", "These states are calculated without spin–orbit coupling, which would split Rb 4p, Sn 5p and Te 5p.", "The remaining notes are on the crystal's structure and ground state.", "Without spin–orbit coupling, a narrow gap in r²SCAN+rVV10 of a compound of Sb, Te, Hg or Tl can be too wide as well as too narrow.", "With spin–orbit coupling a gap in r²SCAN+rVV10 is usually too narrow, so it needn't be nearer the real one than the gap without."], "values": {"filled_shells": {"Rb 4p": {"electrons_per_atom": 6.0, "centre_eV": -11.03, "lower_mark_eV": -11.5, "upper_mark_eV": -10.6}, "Zn 3d": {"electrons_per_atom": 10.0, "centre_eV": -6.39, "lower_mark_eV": -6.6, "upper_mark_eV": -6.2}, "Sn 5s": {"electrons_per_atom": 1.4, "centre_eV": -7.54, "lower_mark_eV": -11.5, "upper_mark_eV": -5.8}, "Sn 5p": {"electrons_per_atom": 2.3, "centre_eV": null, "lower_mark_eV": null, "upper_mark_eV": -1.8}, "Te 5s": {"electrons_per_atom": 1.8, "centre_eV": -10.28, "lower_mark_eV": -11.4, "upper_mark_eV": -6.9}, "Te 5p": {"electrons_per_atom": 4.8, "centre_eV": -1.56, "lower_mark_eV": -4.0, "upper_mark_eV": -0.5}}, "shares_within_0.3_eV_of_the_valence_band_top_percent": {"Te 5p": 95, "Zn 3d": 1, "Sn 5p": 1, "the rest": 2}, "shares_within_0.3_eV_of_the_conduction_band_bottom_percent": {"Te 5p": 55, "Sn 5s": 29, "the rest": 16}, "shares_of_the_highest_filled_state_percent": {"Te 5p": 97, "Zn 3d": 1, "the rest": 2}, "shares_of_the_lowest_empty_state_percent": {"Te 5p": 52, "Sn 5s": 29, "the rest": 19}}, "structure": {"cell": {"a": 8.793, "c": 7.169}, "sites": [["Rb", "4c", 0, 0.5, 0], ["Zn", "2a", 0, 0, 0], ["Sn", "2b", 0, 0, 0.5], ["Te", "8i", 0.1666, 0.1666, 0.2434]], "relaxed_in": "r²SCAN+rVV10", "starting_structure": "a calculated one, made by putting other elements into a structure from the Materials Project or the Crystallography Open Database and relaxing it with the learned potential PET-OMat"}, "ground_state": {"method": "r²SCAN+rVV10", "program": "our DFT code", "energy_above_hull_meV_per_atom": 0, "magnetic_order": "none"}, "notes_on_the_results": {"notes": ["Part of Sn 5p lies far down, among the s bands, which pull its lower mark down to −10.4 eV, and can pull its centre too, which comes out at −4.10 eV, so neither is given as a value.", "The highest energy at which Rb 4p holds most of the states is −10.62 eV, with no empty range between that and the next filled states."]}, "run_times": {"this_property": ["Our DFT code, r²SCAN+rVV10 single point with density of states (8 atoms, 5×5×5 k-mesh, 10×10×10 k-mesh for the density of states): 38 s on 16 vCPUs (Intel Xeon)."]}}